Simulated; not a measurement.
{"formula": "Ru2ZnSi2", "space_group": "P4/mbm", "property": "optical response and colour of a metal", "method": {"name": "r²SCAN", "program": "dft", "known_error": "In our tests on 21 metals, its reflectance near 633 nm missed the measured one by 4 percentage points in the median, but by 19 to 28 in copper, TiN and AuAl₂, and in an earlier test by 38 in VN."}, "notes": ["The spectrum is that of independent particles, without local fields or spin–orbit coupling. The free electrons' damping isn't calculated, but taken as 0.1 eV. The transitions between bands are smeared by 0.1 eV, and their lifetimes, which would smooth peaks and dips, are left out.", "A reflectance is a flat surface's at normal incidence, and the colour is that of its mirror reflection in daylight. They and ε are means over polarisations. The film is free-standing and has that mean ε, and the sunlight is AM1.5G. The sphere is far smaller than the wavelength, and a value for a range is a mean over photon energy.", "The lowest plasmon is taken as the first energy at which ε₁ rises through zero with an ε₂ under 2, or under 5 if that zero is sharp. The strongest peak of energy loss can lie far higher. Over 8 eV ε₁ often grazes zero, so the plasmon can be many eV wide, and another zero could have counted. Its energy hasn't been tested against measurement."], "structure": {"cell": {"a": 6.855, "c": 2.882}, "sites": [["Ru", "4g", 0.1514, 0.6514, 0], ["Zn", "2a", 0, 0, 0], ["Si", "4h", 0.3566, 0.8566, 0.5]], "relaxed_in": "r²SCAN", "starting_structure": "a calculated one from the Alexandria database"}, "values": {"unscreened_plasma_energy_of_free_electrons_eV": 4.85, "least_unscreened_plasma_energy_over_polarisations_eV": 4.73, "polarisation_of_plasmon_and_onset": "none, as they are those of the mean ε", "lowest_plasmon_eV": 21.14, "interband_onset_eV": null, "reflectance_percent": {"450 nm": 42, "550 nm": 41, "633 nm": 47, "650 nm": 47}, "permittivity_at_633_nm": {"ε1": 0.36, "ε2": 11}, "interband_ε2": {"0.5 eV": 35, "0.75 eV": 21, "1 eV": 12, "1.25 eV": 19, "1.5 eV": 17, "2 eV": 9.8, "3 eV": 9.0, "5 eV": 11}, "colour_CIELAB": {"L*": 71, "a*": 2, "b*": 1, "C*": 3}, "sunlight_absorbed_by_an_opaque_piece_percent": 48, "daylight_through_a_10_nm_film_percent": 40, "width_of_hyperbolic_range_eV": 0.0, "absorption_of_a_small_sphere_in_water_um2_per_um3": {"400 to 700 nm": 14, "700 to 1350 nm": 8.3}, "mean_interband_ε2_from_800_to_2500_nm": 19}, "ground_state": {"method": "r²SCAN", "program": "dft", "energy_above_hull_meV_per_atom": 109, "magnetic_order": "none"}, "notes_on_the_results": {"notes": ["The free electrons' plasma energy is 4.85 eV (4.9 across c and 4.7 along c). The mean ε₁ first rises through zero at 1.93 eV, but with an ε₂ of 11 that is too damped to count as a plasmon. The lowest zero that is sharp, or has little loss, is the plasmon at 21.14 eV. By axis, the lowest plasmons are: none under 8 eV (a zero at 1.14 eV is too damped) across c and 1.30 eV along c.", "Up to 8 eV, the mean ε₂ of the transitions between bands has local peaks of 18 at 1.4 eV, 11 at 3.6 eV and 15 at 6.3 eV. It is already over 1 at 0.3 eV, the lowest energy that is looked at, so no onset is given. A clear window, in which it stays under 1 just above the plasmon, is looked for only where the plasmon lies under 5 eV.", "At 633 nm, by axis, ε is −4.6 + 15i across c and 10 + 2.3i along c. Depending on the polarisation, it reflects 56% across c and 28% along c, a contrast of 28 points.", "Between 0.5 and 5 eV, a small sphere of it in water absorbs with its most prominent peak at 1.18 eV, where its cross-section for each volume is 21 μm² per μm³ and ε is −3.3 + 2.4i for the polarisation that absorbs most. By 5 eV that cross-section has risen further, to 30. The sphere's plasmon needs ε₁ near −3.5 and a small ε₂.", "From 1.30 eV to 2.19 eV, ε₁ is negative for one polarisation and positive for another, and that is the widest of several such stretches. But to count as hyperbolic it has to be larger in size than ε₂ in both, and no such range is 0.05 eV wide. Within that stretch it comes nearest at 1.88 eV, where ε is −5.6 + 17i across c and 9.3 + 2.0i along c."]}, "run_times": {"this_property": ["r²SCAN single point with independent-particle optics (10 atoms, 450 k-points, 225-point k-mesh for the optics, 117 bands, k·p interpolation between the k-points): 74 s on 4 vCPUs (Intel Xeon)."]}}